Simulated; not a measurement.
{"formula": "KGaPaBr6", "space_group": "P-31c", "property": "refractive index and optical absorption", "method": {"name": "r²SCAN+rVV10 by independent particles, moved to HSE06's gap, without excitons, local fields, phonons or spin–orbit coupling", "program": "dft", "known_error": "We have no test on magnets, and in our tests on 54 other crystals with direct gaps over 1.2 eV, it missed the refractive index measured below the gap by 3% on average."}, "notes": ["Spin–orbit coupling, which is left out, splits a partly filled f shell, and may change the gap and this spectrum markedly.", "The onsets share the error of HSE06's gap. We have no test on such magnets, and in our tests on four magnetic dioxides of actinides HSE06 missed the measured gap by 0.3 eV on average.", "The remaining notes are on the crystal's structure and ground state.", "Few compounds of Pa have been made, so a missing competing phase is likelier than usual.", "A partly filled 5f shell has several states in r²SCAN, and a calculation can end in one that is up to 0.1 eV per atom above the lowest, with another gap and another ranking of the magnetic orders.", "r²SCAN puts the filled 5f levels of protactinium too high and the empty ones too low, so the real gap may be much wider than r²SCAN's, as it was by 1.5 to 2 eV in our tests of three dioxides.", "With spin–orbit coupling a gap in r²SCAN+rVV10 is usually too narrow, so it needn't be nearer the real one than the gap without.", "r²SCAN+rVV10 can choose the wrong magnetic order, or give one to a crystal that really has none."], "caution": "Some of these results are doubtful; see the notes after them.", "values": {"refractive_index_at_long_wavelengths": 1.78, "electronic_permittivity": 3.17, "refractive_index_at_589_nm": 1.81, "refractive_index_at_589_nm_by_polarisation": {"across c": 1.83, "along c": 1.78}, "birefringence_at_long_wavelengths": 0.052, "birefringence_at_589_nm": 0.058, "abbe_number": 32, "onset_of_direct_absorption_at_1_per_μm_eV": 4.72, "onset_above_band_gap_eV": 1.33, "onset_of_direct_absorption_at_10_per_μm_eV": 4.83, "direct_absorption_at_589_nm_per_μm": 0, "efficiency_of_an_ideal_solar_cell_0.5_μm_thick_by_direct_absorption_percent": 0.1}, "structure": {"cell": {"a": 7.689, "c": 13.044}, "sites": [["K", "2b", 0, 0, 0], ["Ga", "2c", "1/3", "2/3", 0.25], ["Pa", "2d", "2/3", "1/3", 0.25], ["Br", "12i", 0.0257, 0.3743, 0.6278]], "relaxed_in": "r²SCAN+rVV10", "starting_structure": "a calculated one from the Alexandria database"}, "ground_state": {"method": "r²SCAN+rVV10", "program": "dft", "energy_above_hull_meV_per_atom": 53, "magnetic_order": "ferromagnetic", "kind_of_order_is_decided_in_this_method": false}, "notes_on_the_results": {"notes": ["Every transition is moved up by 2.10 eV, which makes the least direct gap 3.39 eV, as in HSE06. That is also its band gap.", "The transition across r²SCAN+rVV10's least direct gap, at M, is forbidden or nearly so: its Kane energy 2|p|²/m is under 0.01 eV. The first transition at that point whose mean Kane energy is 1 eV or more lies 2.81 eV higher.", "Direct absorption that is under 1 per μm, but can still matter in a thick piece, begins at the least direct gap of 3.39 eV.", "The polarisations' onsets lie close together: their spread, from where one reaches 1 per μm to where all do, is 0.01 eV.", "Up to 10 eV, the mean ε₂, smoothed by 0.1 eV, has 5 peaks, of which the lowest in energy and the most prominent are 0.66 at 4.9 eV, 4.0 at 6.6 eV, 3.5 at 7.3 eV and 6.7 at 8.6 eV.", "The shift exceeds the gap that it corrects, so the strength of the absorption near the edge is uncertain. Where that absorption is strong, the index is uncertain too, even at long wavelengths. In a magnet one shift for all transitions is crude, and those within an ion's own shell, which colour many such crystals, are missing. With Pa, spin–orbit coupling could lower the edge by anything from almost nothing to about 1.2 eV, and no value from this spectrum is corrected for that. If p, d or f levels of Pa form a band edge, spin–orbit coupling mixes them, which can brighten a weak or forbidden transition, though not one that parity forbids. r²SCAN+rVV10 misplaces the f levels of Pa, so the transitions from or to them are unreliable.", "The remaining notes are on the crystal's structure and ground state.", "The ground state's moments on protactinium are the spins alone, without the orbital moments that spin–orbit coupling brings. The real moments on protactinium, and their order, may be quite different, or they may vanish.", "The magnetic order is undecided, since the lowest states are too close to rank with confidence. The spins lie 7.7 Å or more apart and hardly couple, so they would be paramagnetic at all but the lowest temperatures."]}, "run_times": {"this_property": ["HSE06 single point with band energies (18 atoms, 12 k-points, bands at 4 k-points, spin-polarised): 7.3 min on 16 vCPUs (Intel Xeon).", "HSE06 single point with band energies (18 atoms, 12 k-points, bands at 4 k-points, spin-polarised): 4.3 min on 32 vCPUs (Intel Xeon).", "PBEsol+U single point, 2 runs (18 atoms, 2×2×2 k-mesh, spin-polarised): 20 to 22 s each on 4 vCPUs (Intel Xeon).", "PBEsol+U search for the lowest filling of the orbitals (18 atoms, 2×2×2 k-mesh, spin-polarised, light settings): 3.5 min on 4 vCPUs (Intel Xeon).", "r²SCAN+rVV10 single point with independent-particle optics, 2 runs (18 atoms, 75 k-points, spin-polarised): 62 s (1 k-point for the optics, 55 empty bands) and 12 min (137 empty bands, k·p interpolation between the k-points) on 16 vCPUs (Intel Xeon).", "Together these used 8.1 vCPU-hours."]}}